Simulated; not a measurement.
{"formula": "Hf4Ru3Ir", "space_group": "I4/mmm", "property": "optical response and colour of a metal", "method": {"name": "r²SCAN", "program": "dft", "known_error": "In our tests on 21 metals, its reflectance near 633 nm missed the measured one by 4 percentage points in the median, but by 19 to 28 in copper, TiN and AuAl₂, and in an earlier test by 38 in VN."}, "notes": ["The spectrum is that of independent particles, without local fields or spin–orbit coupling. The free electrons' damping isn't calculated, but taken as 0.1 eV. The transitions between bands are smeared by 0.1 eV, and their lifetimes, which would smooth peaks and dips, are left out.", "A reflectance is a flat surface's at normal incidence, and the colour is that of its mirror reflection in daylight. They and ε are means over polarisations. The film is free-standing and has that mean ε, and the sunlight is AM1.5G. The sphere is far smaller than the wavelength, and a value for a range is a mean over photon energy. The dip is the lowest clear local minimum from 390 to 750 nm, and its place is only rough.", "These are the figures of the magnetic order that is given, and can change much with that order. The plasma energy and colour can be far off if the moments are false.", "The lowest plasmon is taken as the first energy at which ε₁ rises through zero with an ε₂ under 2, or under 5 if that zero is sharp. The strongest peak of energy loss can lie far higher. Over 8 eV ε₁ often grazes zero, so the plasmon can be many eV wide, and another zero could have counted. Its energy hasn't been tested against measurement."], "caution": "The crystal's structure or ground state is in some doubt; see the notes after the results.", "structure": {"cell": {"a": 4.591, "c": 12.881}, "sites": [["Hf", "8g", 0, 0.5, 0.1256], ["Ru", "2a", 0, 0, 0], ["Ru", "4e", 0, 0, 0.2499], ["Ir", "2b", 0, 0, 0.5]], "relaxed_in": "r²SCAN", "starting_structure": "a guess, made by putting other elements into another crystal's structure, and relaxing or resizing it with learned potentials"}, "values": {"unscreened_plasma_energy_of_free_electrons_eV": 4.45, "least_unscreened_plasma_energy_over_polarisations_eV": 3.92, "polarisation_of_plasmon_and_onset": "across c", "lowest_plasmon_eV": 13.46, "interband_onset_eV": null, "reflectance_percent": {"450 nm": 44, "550 nm": 45, "633 nm": 50, "650 nm": 50}, "permittivity_at_633_nm": {"ε1": 5.3, "ε2": 20}, "dip_in_reflectance": {"wavelength_nm": 450, "reflectance_percent": 44}, "interband_ε2": {"0.5 eV": 56, "0.75 eV": 30, "1 eV": 22, "1.25 eV": 19, "1.5 eV": 17, "2 eV": 19, "3 eV": 16, "5 eV": 13}, "colour_CIELAB": {"L*": 74, "a*": 3, "b*": 3, "C*": 4}, "sunlight_absorbed_by_an_opaque_piece_percent": 47, "daylight_through_a_10_nm_film_percent": 27, "width_of_hyperbolic_range_eV": 0.0, "absorption_of_a_small_sphere_in_water_um2_per_um3": {"400 to 700 nm": 12, "700 to 1350 nm": 6.5}, "mean_interband_ε2_from_800_to_2500_nm": 26}, "ground_state": {"method": "r²SCAN", "program": "dft", "energy_above_hull_meV_per_atom": 28, "magnetic_order": "ferromagnetic", "kind_of_order_is_decided_in_this_method": false}, "notes_on_the_results": {"notes": ["The free electrons' plasma energy is 4.45 eV (4.7 across c and 3.9 along c). The plasmon is given for light polarised across c, where the crystal conducts best. That polarisation's ε₁ first rises through zero at 1.35 eV, but with an ε₂ of 18 that is too damped to count as a plasmon. The lowest zero that is sharp, or has little loss, is the plasmon at 13.46 eV.", "Up to 8 eV, the mean ε₂ of the transitions between bands has local peaks of 21 at 4.1 eV and 13 at 6.7 eV. For light polarised across c, the ε₂ of the transitions between bands is already over 1 at 0.3 eV, the lowest energy that is looked at, so no onset is given. A clear window, in which it stays under 1 just above the plasmon, is looked for only where the plasmon lies under 5 eV.", "At 633 nm, depending on the polarisation, it reflects 49% across c and 52% along c, a contrast of 3 points.", "The absorption of a small sphere of it in water has no strong, clear peak between 0.5 and 5 eV, but rises to 41 μm² per μm³ by 5 eV. The sphere's plasmon needs ε₁ near −3.5 and a small ε₂.", "From 1.16 eV to 1.34 eV, ε₁ is negative for one polarisation and positive for another, and that is the widest of several such stretches. But to count as hyperbolic it has to be larger in size than ε₂ in both, and no such range is 0.05 eV wide. Within that stretch it comes nearest at 1.26 eV, where ε is −2.2 + 19i across c and 2.7 + 21i along c.", "The remaining notes are on the crystal's structure and ground state.", "The magnetic order is undecided, since the lowest states are too close to rank with confidence. DFT often gives a metal weak moments that the real one lacks, so this one's may not be real."]}, "run_times": {"this_property": ["r²SCAN single point with independent-particle optics (8 atoms, 784 k-points, 392-point k-mesh for the optics, 169 bands, k·p interpolation between the k-points, spin-polarised): 3.9 min on 4 vCPUs (AMD EPYC)."]}}